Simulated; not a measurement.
{"formula": "Sc6Ni5Ge", "space_group": "Immm", "property": "relaxed structure and formation energy", "method": {"name": "r²SCAN", "program": "dft", "known_error": "On alloys and other crystals with few anions or none in our tests, it missed measured formation enthalpies by 0.05 eV per atom and volumes by 1.5% on average. Its competing phases and elements may have used any of our builds. Put on one zero, their energies agreed within 0.13 meV per atom in nine of ten, but about one magnetic run in fifty ended in another state."}, "notes": ["A learned potential took the relaxation's first steps, and DFT finished it. No distortion of lower symmetry was looked for, except any that an order of spins or orbitals brings, so the crystal may be unstable against one.", "The hull is built from a list of measured and predicted phases of these elements, in the same method. Most of those were relaxed by a learned potential and then loosely by DFT, which in a few left the potential's cell as it was.", "In our tests the cohesive energies of 22 transition metals missed by 0.4 eV per atom on average, and a compound carries its elements' errors in proportion.", "The states at the Fermi level are averaged over about 0.1 eV.", "A label such as Sc1 counts that element's sites, in the structure's order.", "The formation energy is relative to hcp Sc (ferromagnetic in r²SCAN, unlike the real metal; the moments lower that metal by about 40 meV per Sc atom), ferromagnetic fcc Ni and diamond Ge.", "Our list of phases has no other structure of this formula, so none was compared."], "structure": {"cell": {"a": 4.475, "b": 6.415, "c": 13.457}, "sites": [["Sc", "4g", 0, 0.2393, 0], ["Sc", "8l", 0, 0.2547, 0.3296], ["Ni", "2b", 0, 0.5, 0.5], ["Ni", "4i", 0, 0, 0.1665], ["Ni", "4j", 0.5, 0, 0.3352], ["Ge", "2c", 0.5, 0.5, 0]], "relaxed_in": "r²SCAN", "before_relaxation": {"source": "a calculated one from the Alexandria database", "space_group": "Immm", "cell": {"a": 4.515, "b": 6.428, "c": 13.566}, "sites": [["Sc", "4g", 0, 0.2397, 0], ["Sc", "8l", 0, 0.2544, 0.3297], ["Ni", "2b", 0, 0.5, 0.5], ["Ni", "4i", 0, 0, 0.1667], ["Ni", "4j", 0.5, 0, 0.337], ["Ge", "2c", 0.5, 0.5, 0]]}}, "values": {"formation_energy_eV_per_atom": -0.513, "energy_above_hull_meV_per_atom": 57, "cohesive_energy_eV_per_atom": 4.79, "band_gap_eV": 0.0, "states_at_fermi_level_per_eV_per_atom": 0.67, "unenhanced_sommerfeld_coefficient_mJ_per_K2_per_mol_of_atoms": 1.58, "density_g_per_cm3": 5.47, "volume_Å3_per_atom": 16.1, "magnetic_order": "none", "dimensions_of_bonding": 3, "is_polar": false, "nearest_neighbours_Å": {"Sc–Ni": 2.71, "Sc–Ge": 2.79}, "neighbours": {"Sc1": "6 Ni (2 at 2.71, 2 at 2.72 and 2 at 2.78 Å), 2 Ge at 2.79 Å and 6 Sc (1 at 3.07, 4 at 3.20 and 1 at 3.34 Å)", "Sc2": "7 Ni at 2.72 to 2.78 Å, 1 Ge at 2.82 Å and 6 Sc at 3.10 to 3.27 Å", "Ni1": "8 Sc (4 at 2.71 and 4 at 2.78 Å), 4 Ni at 3.17 Å and 2 Ge at 3.21 Å", "Ni2": "8 Sc (2 at 2.72 and 6 at 2.74 Å) and 6 Ni (2 at 3.17, 2 at 3.19 and 2 at 3.21 Å)", "Ni3": "8 Sc (2 at 2.72, 4 at 2.77 and 2 at 2.78 Å), 2 Ge at 3.15 Å and 4 Ni (2 at 3.19 and 2 at 3.21 Å)", "Ge": "8 Sc (4 at 2.79 and 4 at 2.82 Å) and 6 Ni (4 at 3.15 and 2 at 3.21 Å)"}, "lowest_mixture_of_other_formulas": [{"formula": "ScNi", "space_group": "Pm-3m", "share_of_atoms": 0.611, "formation_energy_eV_per_atom": -0.466, "structure_is_from": "the Materials Project"}, {"formula": "Sc5Ge3", "space_group": "P6_3/mcm", "share_of_atoms": 0.222, "formation_energy_eV_per_atom": -0.919, "structure_is_from": "the Materials Project"}, {"formula": "ScNi2", "space_group": "Fd-3m", "share_of_atoms": 0.167, "formation_energy_eV_per_atom": -0.488, "structure_is_from": "the Materials Project"}], "energy_above_that_mixture_meV_per_atom": 57}, "notes_on_the_results": {"notes": ["The relaxed crystal is itself among the listed phases, one from Alexandria.", "No lower state came from starting with parallel or opposed spins. The first, coarse run had moments, which died in the relaxation."]}, "run_times": {"relaxation_and_ground_state": ["The learned potential PET-OMat, first guess at the structure, which DFT may not use (12 atoms): 5 s on 4 vCPUs (AMD EPYC).", "r²SCAN single point, 9 runs (12 atoms): from 19 s (160 k-points, light settings) to 1.9 min (160 k-points, spin-polarised, light settings) on 4 vCPUs (Intel Xeon), summing to 8.4 min.", "r²SCAN single point, 2 runs: 17 s (12 atoms, 480 k-points) and 32 s (24 atoms, 80 k-points, spin-polarised, light settings) on 16 vCPUs (Intel Xeon).", "r²SCAN relaxation, 2 runs (12 atoms, 192 k-points, spin-polarised, 4 steps): 19 to 40 s each on 16 vCPUs.", "r²SCAN single point with band energies (12 atoms, 240 k-points, bands at 193 k-points): 16 s on 16 vCPUs (Intel Xeon).", "Together these used 67 vCPU-minutes."]}}